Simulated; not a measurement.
{"what": "the O 1s, Al 2p and Hf 4f XPS lines at a defect", "defect": "interstitial O", "place": "1.9 Å from the electrode's outer plane at interface 1", "stack": "monoclinic HfO₂(001) between Ti₃AlC(001) electrodes", "series": ["XPS lines: Interstitial O, in a stack of monoclinic HfO₂(001) between Ti₃AlC(001) electrodes, by its depth", "XPS lines: Interstitial O at the interface, for monoclinic HfO₂ between electrodes, by the electrode", "XPS lines: Interstitials at interface 1, in a stack of monoclinic HfO₂(001) between Ti₃AlC(001) electrodes, by the element"], "model": "The clean cell has 276 atoms and an area of 132 Å², with sides of 11.5 and 11.6 Å. It repeats the electrode and the oxide with no vacuum, so it's a shorted capacitor with two interfaces, whose outer planes of metal are 18.8 Å apart. The electrode is 5 atomic planes of cubic antiperovskite Ti₃AlC(001), ending in its planes of Ti and Al, as a stand-in for TiAlC. It's strained by −1.7% and −3.0% in the plane, to fit the oxide, which has r²SCAN's lattice. The oxide has its exact formula, with no further oxygen for the electrode. From interface 1 to 2, its planes of 10 cations have 10, 20, 20, 20, 20, 20 and 10 O atoms before, between and after them. The learned potential PET-MAD annealed its faces from 2200 K, with springs that kept the electrode whole and the layers from mixing. r²SCAN took the lowest of 2 such stacks, tried 14 local disturbances on it (none of the last round lowered it by over 0.06 eV), and relaxed its atoms and period. It is one model, and a real interface has many structures.", "method": "XPS binding energies by ΔSCF in VASP 6.6.1, with plane waves to 420 eV and PAW potentials, in the meta-GGA r²SCAN, the meta-GGA LAK and the GGA PBEsol, each self-consistent. A binding energy is the total energy with one core electron taken from one atom, less the ground state's, with the atoms held. The valence electrons relax about the hole. The hole is spherical and has no spin, and the other core electrons are frozen, so there are no multiplets, spin–orbit splittings, satellites or widths. The structures were relaxed beforehand in our DFT code's r²SCAN. The runs have the one k-point (¼, ¼, 0), 0.2 eV of Gaussian smearing and no spin. The electron goes to the Fermi level, so the cell stays neutral. The hole's periodic images are removed by this study's own model of a Gaussian charge between grounded plates, with the oxide's calculated optical permittivity. The metal's electrons screen the hole, partly on its own atom, whose gain is counted in the bands within about 1 eV of the Fermi level. Holes are made only in the metal and within about 5.5 Å of it, since in so small a cell a further one and its images can pull the oxide's conduction band down to the Fermi level. The defect has the lowest form that a search found near its site, from starts that were built by rule or proposed by learned potentials. It's named as it was built, and its bonds show what it became. Only a few of the added and near atoms have a hole. Most near ones were picked for a bond to an added atom or for the largest change of their potential in our DFT code, so they aren't typical. The Fermi level sets its charge. Its own images are removed by that model too, with the static permittivity and a charge that is fitted to the far atoms' levels. The PAW files are Al_GW, C, Hf_sv_GW, O and Ti_sv. Where mixing didn't settle, a run went on by direct minimisation, and any error from FEXCP is that first try's.", "known_errors": "Against measurements, this study's HSE06 values (r²SCAN's at metals) were off on average by 0.32 eV (28.4%) in 55 shifts of atoms at interfaces or defects (with the right sign in 50 of the 51 of 0.3 eV or more), 0.33 eV (12.1%) in 16 shifts between layers (with the right sign in 16 of the 16 of 0.3 eV or more) and 0.42 eV (42% of a typical shift of 1 eV) in 38 lines counted from another element's or from a metal's Fermi level. Our marks are 25% with nine right signs in ten for each of the first two groups, and 0.5 eV for the third. By those, the first misses. Without GeO₂'s values, whose miss led us to change Ge's PAW file, the first group was 0.29 eV (26.6%) off, and the first misses. 49 more measured values have no calculated one. A measured peak's assignment to a bonding is itself often inferred, and some were measured on another shell, as Ga's and Ge's 3d. Of the shifts in the first two groups, O's 12 were 0.50 eV (32.1%) off. As a test of the frozen core, HSE06's shifts between gas molecules were set against all-electron ΔSCF in PySCF: O 1s was, on average over 15 shifts, 0.02 eV (1%) off; Al 2p was, on average over 2 shifts, 0.15 eV (12%) off; Hf 4f was, on average over 3 shifts, 0.29 eV (21%) too large. The oxide's binding energies include this model's interface dipole, and are probably too high: against 18 measurements, such stacks' barriers for electrons in our DFT code's HSE06 were 0.8 eV off on average (25%) with oxidised interfaces and 1.3 eV (42%) with stoichiometric ones, mostly too low. In r²SCAN, in two stacks on Ru, a 4 × 4 mesh of k-points lowered the metal's line by 0.12 to 0.13 eV, which can be most of a metal atom's shift, and six of the oxide's by up to 0.06 eV (6% of a shift of 1 eV). In four stacks, twice the area moved eight of the oxide's lines by −0.07 to +0.12 eV. It raised most those whose hole draws part of an electron into the oxide, as happens where the barrier is low. ", "notes": ["No value is given where the hole and its periodic images pull an empty level of the oxide down to the Fermi level, and so draw electrons from the metal, which sudden photoemission need not do. That is so in r²SCAN, LAK and PBEsol for Hf137 in the clean stack and Hf140 in the clean stack.", "A hole within 3.5 Å of the metal can take much of an electron from it. Its value is then that of this well-screened state, which lies up to about 1 eV under the poorly screened one, may hold only part of the line's intensity, and doesn't count in a mean line. That is so in r²SCAN, LAK and PBEsol for Hf258 in the clean stack, Hf115 in the clean stack and Hf115 with the defect.", "With spin, our DFT code's r²SCAN gives some of the clean stack's atoms moments of up to 0.7 μB, which these runs lack."], "conventions": "A shift is positive where the binding energy is higher, and counts from a layer's mean line in the clean stack: O 1s and Hf 4f from that of the monoclinic HfO₂(001) and Al 2p from that of the electrode. A mean line is that of the layer's regular inner atoms, with their mean initial state and the mean screening of up to three of them. In the oxide they are those 3 to 5.5 Å from the metal, which screens them more than it would a thick film, and so unevenly that this zero is uncertain by a few tenths of an eV. A shift's initial-state part is that of the core's Kohn–Sham level in the ground state, and its final-state part is the rest, which comes from how the hole is screened. Each binding energy is calculated as a difference from the same line in a gas, and put on an absolute scale by the measured O 1s at 539.9 eV in H₂O (as given in Huang, J. Chem. Theory Comput., 20, 7990, 2024) and Al 2p at 79.33 eV in Al(C₅H₇O₂)₃ (as given in Schaaf, Lawrence Berkeley Laboratory preprint LBL-4176, 1975, on an old scale that is probably about 0.2 eV low). A shift uses no measured value. Bader charges are our DFT code's, in r²SCAN, without the hole. Atoms keep their numbers in the clean stack. A depth counts from the plane that divides two layers, which an interface's own atoms can lie on either side of. Added atoms follow the last. A change is an atom's binding energy with the defect, less its own in the clean stack. Places in Å count from the defect's centre, with z across the layers.", "mean_lines_of_the_clean_stack": [{"line": "Al 2p", "layer": "electrode", "inner_atoms": 8, "of_which_a_hole_counts_in_the_mean": 1, "shift_eV": "the zero", "Al 2p binding energy from the Fermi level, eV": {"r²SCAN": 72.07, "LAK": 72.11, "PBEsol": 72.38}, "standard_deviation_of_their_initial_state_shifts_in_PBEsol_eV": 0.1}, {"line": "Hf 4f", "layer": "monoclinic HfO₂(001)", "inner_atoms": 15, "of_which_a_hole_counts_in_the_mean": 0, "shift_eV": "the zero", "standard_deviation_of_their_initial_state_shifts_in_PBEsol_eV": 0.2}, {"line": "O 1s", "layer": "monoclinic HfO₂(001)", "inner_atoms": 40, "of_which_a_hole_counts_in_the_mean": 3, "shift_eV": "the zero", "O 1s binding energy from the Fermi level, eV": {"r²SCAN": 531.75, "LAK": 531.73, "PBEsol": 531.76}, "standard_deviation_of_their_initial_state_shifts_in_PBEsol_eV": 0.21, "part of the line that is screening by the other layers, in the continuum model, eV": -0.27}], "the_same_atoms_in_the_clean_stack": [{"atom": "Al87", "place": "in the electrode's outer plane at interface 1", "bonds_angstrom": {"Ti81": 2.797, "Ti68": 2.852, "Ti59": 2.867, "Ti67": 2.88, "Ti95": 2.911, "Ti69": 3.037, "Ti88": 3.05, "Hf111": 3.359}, "bader_charge": -1.03, "Al 2p shift, eV": {"r²SCAN": 0.13, "LAK": 0.13, "PBEsol": 0.21}, "parts_of_PBEsol's_shift_eV": {"initial_state": 0.38, "final_state": -0.17}, "Al 2p binding energy from the Fermi level, eV": {"r²SCAN": 72.21, "LAK": 72.24, "PBEsol": 72.58}}, {"atom": "Hf115", "place": "3.1 Å into the monoclinic HfO₂(001) from the electrode's outer plane at interface 1", "bonds_angstrom": {"O105": 2.004, "O121": 2.039, "O100": 2.065, "O135": 2.13, "O130": 2.175, "O124": 2.176}, "bader_charge": 2.65, "Hf 4f binding energy from the Fermi level, less that of gaseous HfF₄ from the vacuum, eV": {"r²SCAN": -8.39, "LAK": -8.23, "PBEsol": -8.41}, "its_gain_of_electrons_with_the_hole_in_r²SCAN": 0.7}, {"atom": "O121", "place": "3.4 Å into the monoclinic HfO₂(001) from the electrode's outer plane at interface 1", "bonds_angstrom": {"Hf115": 2.039, "Hf107": 2.041, "Hf141": 2.122}, "bond_angles_degrees": [107, 110, 143], "bader_charge": -1.36, "O 1s shift, eV": {"r²SCAN": -0.43, "LAK": -0.47, "PBEsol": -0.38}, "parts_of_PBEsol's_shift_eV": {"initial_state": -0.22, "final_state": -0.16}, "O 1s binding energy from the Fermi level, eV": {"r²SCAN": 531.32, "LAK": 531.26, "PBEsol": 531.38}, "its_gain_of_electrons_with_the_hole_in_r²SCAN": 0.0}], "with_the_defect": [{"place": "1.9 Å into the monoclinic HfO₂(001) from the electrode's outer plane at interface 1", "new_bonds_angstrom": {"Al87–O277": 1.86, "Hf111–O277": 2.02, "Hf115–O277": 2.2}, "atoms_with_a_hole": [{"atom": "O277", "which": "added", "place": "1.9 Å into the monoclinic HfO₂(001) from the electrode's outer plane at interface 1", "bonds_angstrom": {"Al87": 1.86, "Hf111": 2.021, "Hf115": 2.198}, "bond_angles_degrees": [112, 122, 124], "bader_charge": -1.53, "O 1s shift, eV": {"r²SCAN": -0.85, "LAK": -0.89, "PBEsol": -0.8}, "parts_of_PBEsol's_shift_eV": {"initial_state": -0.51, "final_state": -0.29}, "O 1s binding energy from the Fermi level, eV": {"r²SCAN": 530.9, "LAK": 530.83, "PBEsol": 530.96}, "its_gain_of_electrons_with_the_hole_in_r²SCAN": 0.0}, {"atom": "Al87", "which": "bonded to the added O", "place": "in the electrode's outer plane at interface 1", "bonds_angstrom": {"O277": 1.86, "Ti59": 2.792, "Ti67": 2.832, "Ti68": 2.838, "Ti69": 2.926, "Ti95": 2.998, "Ti88": 3.068, "Ti81": 3.071}, "bader_charge": -0.2, "Al 2p shift, eV": {"r²SCAN": 0.8, "LAK": 0.77, "PBEsol": 0.76}, "parts_of_PBEsol's_shift_eV": {"initial_state": 0.69, "final_state": 0.07}, "Al 2p binding energy from the Fermi level, eV": {"r²SCAN": 72.87, "LAK": 72.88, "PBEsol": 73.13}, "change_eV": {"r²SCAN": 0.66, "LAK": 0.65, "PBEsol": 0.55}, "parts_of_PBEsol's_change_eV": {"initial_state": 0.31, "final_state": 0.24}}, {"atom": "Hf115", "which": "bonded to the added O", "place": "3.0 Å into the monoclinic HfO₂(001) from the electrode's outer plane at interface 1", "bonds_angstrom": {"O105": 2.022, "O121": 2.072, "O100": 2.106, "O135": 2.12, "O277": 2.198, "O124": 2.205, "O130": 2.322}, "bader_charge": 2.72, "Hf 4f binding energy from the Fermi level, less that of gaseous HfF₄ from the vacuum, eV": {"r²SCAN": -8.21, "LAK": -8.05, "PBEsol": -8.25}, "its_gain_of_electrons_with_the_hole_in_r²SCAN": 0.67, "change_eV": {"r²SCAN": 0.18, "LAK": 0.18, "PBEsol": 0.16}, "parts_of_PBEsol's_change_eV": {"initial_state": 0.01, "final_state": 0.15}}, {"atom": "O121", "which": "2.6 Å from the defect's centre", "place": "3.5 Å into the monoclinic HfO₂(001) from the electrode's outer plane at interface 1", "bonds_angstrom": {"Hf107": 2.007, "Hf115": 2.072, "Hf141": 2.118}, "bond_angles_degrees": [106, 112, 140], "bader_charge": -1.33, "O 1s shift, eV": {"r²SCAN": -0.48, "LAK": -0.51, "PBEsol": -0.43}, "parts_of_PBEsol's_shift_eV": {"initial_state": -0.39, "final_state": -0.04}, "O 1s binding energy from the Fermi level, eV": {"r²SCAN": 531.27, "LAK": 531.22, "PBEsol": 531.33}, "its_gain_of_electrons_with_the_hole_in_r²SCAN": 0.0, "change_eV": {"r²SCAN": -0.05, "LAK": -0.04, "PBEsol": -0.04}, "parts_of_PBEsol's_change_eV": {"initial_state": -0.18, "final_state": 0.14}}], "near_atoms_angstrom": {"O277": [0.0, 0.0, 0.0], "Al87": [-0.4, -0.19, -1.81], "Hf111": [-0.07, 1.76, 1.0], "Hf115": [1.14, -1.53, 1.09], "O105": [2.5, -0.59, -0.07], "O121": [-0.84, -1.96, 1.56], "O135": [0.74, -0.22, 2.71], "O126": [-1.62, 1.01, 2.14], "O97": [-3.01, -0.72, -0.05], "Ti95": [2.6, -0.07, -1.91], "O101": [-0.81, 3.26, -0.02], "O100": [1.28, -3.14, -0.26], "O120": [1.59, 2.61, 1.55], "Ti81": [-0.46, 2.88, -1.91], "Hf141": [-1.24, -0.87, 3.33], "Hf107": [-2.51, -2.65, 0.7], "Hf112": [-3.5, 0.73, 1.22]}, "PBEsol's initial-state changes of the near atoms' lines, with no hole, eV": {"Al87 2p": 0.31, "Hf111 4f": -0.14, "Hf115 4f": 0.01, "O105 1s": -0.19, "O121 1s": -0.18, "O135 1s": 0.02, "O126 1s": -0.07, "O97 1s": -0.01, "Ti95 2p": -0.16, "O101 1s": 0.02, "O100 1s": 0.02, "O120 1s": -0.08, "Ti81 2p": 0.06, "Hf141 4f": -0.01, "Hf107 4f": 0.02, "Hf112 4f": -0.05}}], "agreement_of_the_functionals_on_the_changes": {"margin": 0.1, "all methods": {"on_each_atom's_sign": {"agree": 2, "disagree": 0, "too_close_to_tell": 1}, "on_each_pair's_order": {"agree": 3, "disagree": 0}}, "LAK against r²SCAN": {"on_each_atom's_sign": {"agree": 2, "disagree": 0, "too_close_to_tell": 1}, "on_each_pair's_order": {"agree": 3, "disagree": 0}, "mean_difference": 0.0, "mean_absolute_difference_as_percent_of_the_mean_size": 2.2, "mean_absolute_difference_in_changes_between_atoms_as_percent_of_their_mean_size": 2.8}, "PBEsol against r²SCAN": {"on_each_atom's_sign": {"agree": 2, "disagree": 0, "too_close_to_tell": 1}, "on_each_pair's_order": {"agree": 3, "disagree": 0}, "mean_difference": -0.04, "mean_absolute_difference_as_percent_of_the_mean_size": 15.7, "mean_absolute_difference_in_changes_between_atoms_as_percent_of_their_mean_size": 16.9}}, "median minutes for one hole on 32 CPUs, with each functional starting from the last one's orbitals": {"PBEsol": 26.2, "r²SCAN": 15.9, "LAK": 16.4}, "run_times": ["single points of the ground state in VASP, in PBEsol, then r²SCAN, then LAK, 2 runs (276 to 277 atoms): 3,106 to 4,278 s each on 32 vCPUs (AMD EPYC, Intel Xeon).", "single points with a core hole in VASP, in PBEsol, then r²SCAN, then LAK, 14 runs (276 to 277 atoms): 1,987 to 8,009 s each on 32 vCPUs (AMD EPYC, Intel Xeon)."]}